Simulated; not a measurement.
{"series": "2 H, at the vacancy that O137 leaves in a stack of orthorhombic HfO₂(100) on amorphous SiO₂, and in stacks of the same bonding, by the share of Zr among Hf and Zr", "what_changes": "the share of Zr among Hf and Zr", "about": "These values are gathered from the members' own records, and the series may have further members that aren't given here. A pair of members is compared in the methods that have both. The methods disagree on it if two put it in opposite orders, each by more than any stated margin, and it's otherwise too close to tell if one is within that margin. Signs are counted likewise. A percentage is null where the mean size is within the margin. Agreement between methods doesn't show that they're right.", "quantities": [{"quantity": "the binding energy against the free atoms or radicals, in eV, with the Fermi level at mid-gap in the material that each member names", "methods_and_checks": [{"for": ["0%: a vacancy of O, with orthorhombic HfO₂"], "about": "Plane-wave PAW DFT, with waves that fade out about a cutoff of 510 eV and end at 561, the one k-point (¼, ¼, ¼) and 0.01 eV of Gaussian smearing. The meta-GGA r²SCAN and the screened hybrid HSE06 each relaxed all the atoms, at a fixed lattice. The learned potential PET-MAD proposed the forms. Each defect is in its lowest held charge, and a group such as OH is whole unless a note says otherwise. A layer's band edges are calculated apart, in the same functional on a k-mesh, and lined up by the potential at its inner atoms. They are the bulk material's, and lack a thin layer's confinement, though a monolayer's are those of the lone sheet. A crystal's have r²SCAN's shift from spin–orbit coupling, which nothing else has, and a glass's lie in the tails of its bands. Against 10 measured activation energies of H₂'s reaction with dangling bonds and of the H's loss, with zero-point terms, HSE06 was 0.35 eV off on average (16% of their size). That missed our marks, but beat predicting no change between like cases. The others' mean misses were: HISS 0.36 eV (17%), r²SCAN 0.39 eV (18%). At the Si and Ge of a channel, its barriers counted from H₂ in the gas were on average 0.33 eV too low (21%), and its energies to free an H atom 0.48 eV too high (18%). Some of the measured barriers count from H₂ dissolved in the oxide, which could move that first error by 0.1 eV (6%) either way. Those are all in Si, SiGe, SiC or SiO₂, and no other material's, passivant's or step's energy was checked. r²SCAN's anharmonic X–H stretches were on average 2.6% from 12 measured ones, some of them on free surfaces. That failed our check, as it did no better between like cases than predicting no change. Against 10 measured levels of dangling bonds at Si and SiC under SiO₂, HSE06 was 0.58 eV off on average (28% of the gap). That failed our check, as it did no better between like cases than predicting no change. On Si its +1/0 levels were on average 0.31 eV too low (28%), and its 0/−1 levels 0.13 eV too high (12%). On SiC those of a C adatom over a second-layer C, which may not be the measured centre, were 2.01 eV too high (62%). Against 46 measured levels of main-group defects in bulk crystals, placed in the middle of such stacks' channels, HSE06 gave a value for 43, and was 0.13 eV off on average (7% of the gap). That missed our marks, but beat predicting no change between like cases. Against 24 measured levels of transition metals placed likewise, HSE06 was 0.18 eV off on average (13% of the gap). That passed our check. Against 9 measured levels in insulators, which are less surely assigned, HSE06 gave a value for 7, and was 0.54 eV off on average (8% of the insulator's calculated gap), mostly too low. That missed our marks, but beat predicting no change between like cases. Against 36 measured valence offsets at insulators, HSE06 was 0.73 eV off on average (36% of their size), mostly too low. That missed our marks, but beat predicting no change between like cases. HSE06's isotropic hyperfine couplings were a median of 22% from 9 measured ones. That missed our marks, but beat predicting no change between like cases. For orthorhombic HfO₂(100) on amorphous SiO₂, the HSE06 barrier for holes from orthorhombic HfO₂ into amorphous SiO₂, as a mean over its interfaces, is 0.52 eV (52%) under the median of 2 laboratories' measurements."}, {"for": ["50%: a vacancy of O, with orthorhombic Hf₀.₅Zr₀.₅O₂"], "about": "Plane-wave PAW DFT, with waves that fade out about a cutoff of 510 eV and end at 561, the one k-point (¼, ¼, ¼) and 0.01 eV of Gaussian smearing. The meta-GGA r²SCAN and the screened hybrid HSE06 each relaxed all the atoms, at a fixed lattice. The learned potential PET-MAD proposed the forms. Each defect is in its lowest held charge, and a group such as OH is whole unless a note says otherwise. A layer's band edges are calculated apart, in the same functional on a k-mesh, and lined up by the potential at its inner atoms. They are the bulk material's, and lack a thin layer's confinement, though a monolayer's are those of the lone sheet. A crystal's have r²SCAN's shift from spin–orbit coupling, which nothing else has, and a glass's lie in the tails of its bands. Against 10 measured activation energies of H₂'s reaction with dangling bonds and of the H's loss, with zero-point terms, HSE06 was 0.35 eV off on average (16% of their size). That missed our marks, but beat predicting no change between like cases. The others' mean misses were: HISS 0.36 eV (17%), r²SCAN 0.39 eV (18%). At the Si and Ge of a channel, its barriers counted from H₂ in the gas were on average 0.33 eV too low (21%), and its energies to free an H atom 0.48 eV too high (18%). Some of the measured barriers count from H₂ dissolved in the oxide, which could move that first error by 0.1 eV (6%) either way. Those are all in Si, SiGe, SiC or SiO₂, and no other material's, passivant's or step's energy was checked. r²SCAN's anharmonic X–H stretches were on average 2.6% from 12 measured ones, some of them on free surfaces. That failed our check, as it did no better between like cases than predicting no change. Against 10 measured levels of dangling bonds at Si and SiC under SiO₂, HSE06 was 0.58 eV off on average (28% of the gap). That failed our check, as it did no better between like cases than predicting no change. On Si its +1/0 levels were on average 0.31 eV too low (28%), and its 0/−1 levels 0.13 eV too high (12%). On SiC those of a C adatom over a second-layer C, which may not be the measured centre, were 2.01 eV too high (62%). Against 46 measured levels of main-group defects in bulk crystals, placed in the middle of such stacks' channels, HSE06 gave a value for 43, and was 0.13 eV off on average (7% of the gap). That missed our marks, but beat predicting no change between like cases. Against 24 measured levels of transition metals placed likewise, HSE06 was 0.18 eV off on average (13% of the gap). That passed our check. Against 9 measured levels in insulators, which are less surely assigned, HSE06 gave a value for 7, and was 0.54 eV off on average (8% of the insulator's calculated gap), mostly too low. That missed our marks, but beat predicting no change between like cases. Against 36 measured valence offsets at insulators, HSE06 was 0.73 eV off on average (36% of their size), mostly too low. That missed our marks, but beat predicting no change between like cases. HSE06's isotropic hyperfine couplings were a median of 22% from 9 measured ones. That missed our marks, but beat predicting no change between like cases."}], "members": [{"member": "0%: a vacancy of O, with orthorhombic HfO₂", "note": "At mid-gap HSE06 has the charge +2 when bare, and +2 with the passivant. In HSE06's charge +4 the passivant has left the vacancy's neighbours, and bonds only to O229 and O135. That charge's energies and levels are those of the open vacancy with the passivant beside it. In HSE06's charge +3 the passivant has left the vacancy's neighbours, and bonds only to O229 and O135. That charge's energies and levels are those of the open vacancy with the passivant beside it. With the passivant: In charge +2 and 0 the atoms ended in different forms in HSE06 and r²SCAN, so part of their difference is one of structure. ", "HSE06": 5.27, "HISS": 5.39, "r²SCAN": 5.4}, {"member": "50%: a vacancy of O, with orthorhombic Hf₀.₅Zr₀.₅O₂", "note": "At mid-gap HSE06 has the charge +2 when bare, and +2 with the passivant. In HSE06's charge +4 the passivant has left the vacancy's neighbours, and bonds only to O225 and O135. That charge's energies and levels are those of the open vacancy with the passivant beside it. In HSE06's charge +3 the passivant has left the vacancy's neighbours, and bonds only to O229 and O135. That charge's energies and levels are those of the open vacancy with the passivant beside it. With the passivant: In charge +2 the atoms ended in different forms in HSE06 and r²SCAN, so part of their difference is one of structure.", "HSE06": 5.17, "HISS": 5.31, "r²SCAN": 5.32}], "agreement": {"margin": 0.05, "all methods": {"on_each_member's_sign": {"agree": 2, "disagree": 0}, "on_each_pair's_order": {"agree": 1, "disagree": 0}}, "HISS against HSE06": {"on_each_member's_sign": {"agree": 2, "disagree": 0}, "on_each_pair's_order": {"agree": 1, "disagree": 0}, "mean_difference": 0.13, "mean_absolute_difference_as_percent_of_the_mean_size": 2.5, "mean_absolute_difference_in_changes_between_members_as_percent_of_their_mean_size": 20.0}, "r²SCAN against HSE06": {"on_each_member's_sign": {"agree": 2, "disagree": 0}, "on_each_pair's_order": {"agree": 1, "disagree": 0}, "mean_difference": 0.14, "mean_absolute_difference_as_percent_of_the_mean_size": 2.7, "mean_absolute_difference_in_changes_between_members_as_percent_of_their_mean_size": 20.0}}}, {"quantity": "the energy that passivation takes up, in eV, with atoms exchanged with their elements and the Fermi level at mid-gap in the material that each member names", "methods_and_checks": [{"for": ["0%: a vacancy of O, with orthorhombic HfO₂"], "about": "Plane-wave PAW DFT, with waves that fade out about a cutoff of 510 eV and end at 561, the one k-point (¼, ¼, ¼) and 0.01 eV of Gaussian smearing. The meta-GGA r²SCAN and the screened hybrid HSE06 each relaxed all the atoms, at a fixed lattice. The learned potential PET-MAD proposed the forms. Each defect is in its lowest held charge, and a group such as OH is whole unless a note says otherwise. A layer's band edges are calculated apart, in the same functional on a k-mesh, and lined up by the potential at its inner atoms. They are the bulk material's, and lack a thin layer's confinement, though a monolayer's are those of the lone sheet. A crystal's have r²SCAN's shift from spin–orbit coupling, which nothing else has, and a glass's lie in the tails of its bands. Against 10 measured activation energies of H₂'s reaction with dangling bonds and of the H's loss, with zero-point terms, HSE06 was 0.35 eV off on average (16% of their size). That missed our marks, but beat predicting no change between like cases. The others' mean misses were: HISS 0.36 eV (17%), r²SCAN 0.39 eV (18%). At the Si and Ge of a channel, its barriers counted from H₂ in the gas were on average 0.33 eV too low (21%), and its energies to free an H atom 0.48 eV too high (18%). Some of the measured barriers count from H₂ dissolved in the oxide, which could move that first error by 0.1 eV (6%) either way. Those are all in Si, SiGe, SiC or SiO₂, and no other material's, passivant's or step's energy was checked. r²SCAN's anharmonic X–H stretches were on average 2.6% from 12 measured ones, some of them on free surfaces. That failed our check, as it did no better between like cases than predicting no change. Against 10 measured levels of dangling bonds at Si and SiC under SiO₂, HSE06 was 0.58 eV off on average (28% of the gap). That failed our check, as it did no better between like cases than predicting no change. On Si its +1/0 levels were on average 0.31 eV too low (28%), and its 0/−1 levels 0.13 eV too high (12%). On SiC those of a C adatom over a second-layer C, which may not be the measured centre, were 2.01 eV too high (62%). Against 46 measured levels of main-group defects in bulk crystals, placed in the middle of such stacks' channels, HSE06 gave a value for 43, and was 0.13 eV off on average (7% of the gap). That missed our marks, but beat predicting no change between like cases. Against 24 measured levels of transition metals placed likewise, HSE06 was 0.18 eV off on average (13% of the gap). That passed our check. Against 9 measured levels in insulators, which are less surely assigned, HSE06 gave a value for 7, and was 0.54 eV off on average (8% of the insulator's calculated gap), mostly too low. That missed our marks, but beat predicting no change between like cases. Against 36 measured valence offsets at insulators, HSE06 was 0.73 eV off on average (36% of their size), mostly too low. That missed our marks, but beat predicting no change between like cases. HSE06's isotropic hyperfine couplings were a median of 22% from 9 measured ones. That missed our marks, but beat predicting no change between like cases. For orthorhombic HfO₂(100) on amorphous SiO₂, the HSE06 barrier for holes from orthorhombic HfO₂ into amorphous SiO₂, as a mean over its interfaces, is 0.52 eV (52%) under the median of 2 laboratories' measurements."}, {"for": ["50%: a vacancy of O, with orthorhombic Hf₀.₅Zr₀.₅O₂"], "about": "Plane-wave PAW DFT, with waves that fade out about a cutoff of 510 eV and end at 561, the one k-point (¼, ¼, ¼) and 0.01 eV of Gaussian smearing. The meta-GGA r²SCAN and the screened hybrid HSE06 each relaxed all the atoms, at a fixed lattice. The learned potential PET-MAD proposed the forms. Each defect is in its lowest held charge, and a group such as OH is whole unless a note says otherwise. A layer's band edges are calculated apart, in the same functional on a k-mesh, and lined up by the potential at its inner atoms. They are the bulk material's, and lack a thin layer's confinement, though a monolayer's are those of the lone sheet. A crystal's have r²SCAN's shift from spin–orbit coupling, which nothing else has, and a glass's lie in the tails of its bands. Against 10 measured activation energies of H₂'s reaction with dangling bonds and of the H's loss, with zero-point terms, HSE06 was 0.35 eV off on average (16% of their size). That missed our marks, but beat predicting no change between like cases. The others' mean misses were: HISS 0.36 eV (17%), r²SCAN 0.39 eV (18%). At the Si and Ge of a channel, its barriers counted from H₂ in the gas were on average 0.33 eV too low (21%), and its energies to free an H atom 0.48 eV too high (18%). Some of the measured barriers count from H₂ dissolved in the oxide, which could move that first error by 0.1 eV (6%) either way. Those are all in Si, SiGe, SiC or SiO₂, and no other material's, passivant's or step's energy was checked. r²SCAN's anharmonic X–H stretches were on average 2.6% from 12 measured ones, some of them on free surfaces. That failed our check, as it did no better between like cases than predicting no change. Against 10 measured levels of dangling bonds at Si and SiC under SiO₂, HSE06 was 0.58 eV off on average (28% of the gap). That failed our check, as it did no better between like cases than predicting no change. On Si its +1/0 levels were on average 0.31 eV too low (28%), and its 0/−1 levels 0.13 eV too high (12%). On SiC those of a C adatom over a second-layer C, which may not be the measured centre, were 2.01 eV too high (62%). Against 46 measured levels of main-group defects in bulk crystals, placed in the middle of such stacks' channels, HSE06 gave a value for 43, and was 0.13 eV off on average (7% of the gap). That missed our marks, but beat predicting no change between like cases. Against 24 measured levels of transition metals placed likewise, HSE06 was 0.18 eV off on average (13% of the gap). That passed our check. Against 9 measured levels in insulators, which are less surely assigned, HSE06 gave a value for 7, and was 0.54 eV off on average (8% of the insulator's calculated gap), mostly too low. That missed our marks, but beat predicting no change between like cases. Against 36 measured valence offsets at insulators, HSE06 was 0.73 eV off on average (36% of their size), mostly too low. That missed our marks, but beat predicting no change between like cases. HSE06's isotropic hyperfine couplings were a median of 22% from 9 measured ones. That missed our marks, but beat predicting no change between like cases."}], "members": [{"member": "0%: a vacancy of O, with orthorhombic HfO₂", "note": "At mid-gap HSE06 has the charge +2 when bare, and +2 with the passivant. In HSE06's charge +4 the passivant has left the vacancy's neighbours, and bonds only to O229 and O135. That charge's energies and levels are those of the open vacancy with the passivant beside it. In HSE06's charge +3 the passivant has left the vacancy's neighbours, and bonds only to O229 and O135. That charge's energies and levels are those of the open vacancy with the passivant beside it. With the passivant: In charge +2 and 0 the atoms ended in different forms in HSE06 and r²SCAN, so part of their difference is one of structure. ", "HSE06": -0.74, "HISS": -0.87, "r²SCAN": -0.73}, {"member": "50%: a vacancy of O, with orthorhombic Hf₀.₅Zr₀.₅O₂", "note": "At mid-gap HSE06 has the charge +2 when bare, and +2 with the passivant. In HSE06's charge +4 the passivant has left the vacancy's neighbours, and bonds only to O225 and O135. That charge's energies and levels are those of the open vacancy with the passivant beside it. In HSE06's charge +3 the passivant has left the vacancy's neighbours, and bonds only to O229 and O135. That charge's energies and levels are those of the open vacancy with the passivant beside it. With the passivant: In charge +2 the atoms ended in different forms in HSE06 and r²SCAN, so part of their difference is one of structure.", "HSE06": -0.64, "r²SCAN": -0.65}]}, {"quantity": "the level +4/+3 with the passivant, in eV over the valence edge of the material that each member names", "methods_and_checks": [{"for": ["0%: a vacancy of O, with orthorhombic HfO₂"], "about": "Plane-wave PAW DFT, with waves that fade out about a cutoff of 510 eV and end at 561, the one k-point (¼, ¼, ¼) and 0.01 eV of Gaussian smearing. The meta-GGA r²SCAN and the screened hybrid HSE06 each relaxed all the atoms, at a fixed lattice. The learned potential PET-MAD proposed the forms. Each defect is in its lowest held charge, and a group such as OH is whole unless a note says otherwise. A layer's band edges are calculated apart, in the same functional on a k-mesh, and lined up by the potential at its inner atoms. They are the bulk material's, and lack a thin layer's confinement, though a monolayer's are those of the lone sheet. A crystal's have r²SCAN's shift from spin–orbit coupling, which nothing else has, and a glass's lie in the tails of its bands. Against 10 measured activation energies of H₂'s reaction with dangling bonds and of the H's loss, with zero-point terms, HSE06 was 0.35 eV off on average (16% of their size). That missed our marks, but beat predicting no change between like cases. The others' mean misses were: HISS 0.36 eV (17%), r²SCAN 0.39 eV (18%). At the Si and Ge of a channel, its barriers counted from H₂ in the gas were on average 0.33 eV too low (21%), and its energies to free an H atom 0.48 eV too high (18%). Some of the measured barriers count from H₂ dissolved in the oxide, which could move that first error by 0.1 eV (6%) either way. Those are all in Si, SiGe, SiC or SiO₂, and no other material's, passivant's or step's energy was checked. r²SCAN's anharmonic X–H stretches were on average 2.6% from 12 measured ones, some of them on free surfaces. That failed our check, as it did no better between like cases than predicting no change. Against 10 measured levels of dangling bonds at Si and SiC under SiO₂, HSE06 was 0.58 eV off on average (28% of the gap). That failed our check, as it did no better between like cases than predicting no change. On Si its +1/0 levels were on average 0.31 eV too low (28%), and its 0/−1 levels 0.13 eV too high (12%). On SiC those of a C adatom over a second-layer C, which may not be the measured centre, were 2.01 eV too high (62%). Against 46 measured levels of main-group defects in bulk crystals, placed in the middle of such stacks' channels, HSE06 gave a value for 43, and was 0.13 eV off on average (7% of the gap). That missed our marks, but beat predicting no change between like cases. Against 24 measured levels of transition metals placed likewise, HSE06 was 0.18 eV off on average (13% of the gap). That passed our check. Against 9 measured levels in insulators, which are less surely assigned, HSE06 gave a value for 7, and was 0.54 eV off on average (8% of the insulator's calculated gap), mostly too low. That missed our marks, but beat predicting no change between like cases. Against 36 measured valence offsets at insulators, HSE06 was 0.73 eV off on average (36% of their size), mostly too low. That missed our marks, but beat predicting no change between like cases. HSE06's isotropic hyperfine couplings were a median of 22% from 9 measured ones. That missed our marks, but beat predicting no change between like cases. For orthorhombic HfO₂(100) on amorphous SiO₂, the HSE06 barrier for holes from orthorhombic HfO₂ into amorphous SiO₂, as a mean over its interfaces, is 0.52 eV (52%) under the median of 2 laboratories' measurements."}, {"for": ["50%: a vacancy of O, with orthorhombic Hf₀.₅Zr₀.₅O₂"], "about": "Plane-wave PAW DFT, with waves that fade out about a cutoff of 510 eV and end at 561, the one k-point (¼, ¼, ¼) and 0.01 eV of Gaussian smearing. The meta-GGA r²SCAN and the screened hybrid HSE06 each relaxed all the atoms, at a fixed lattice. The learned potential PET-MAD proposed the forms. Each defect is in its lowest held charge, and a group such as OH is whole unless a note says otherwise. A layer's band edges are calculated apart, in the same functional on a k-mesh, and lined up by the potential at its inner atoms. They are the bulk material's, and lack a thin layer's confinement, though a monolayer's are those of the lone sheet. A crystal's have r²SCAN's shift from spin–orbit coupling, which nothing else has, and a glass's lie in the tails of its bands. Against 10 measured activation energies of H₂'s reaction with dangling bonds and of the H's loss, with zero-point terms, HSE06 was 0.35 eV off on average (16% of their size). That missed our marks, but beat predicting no change between like cases. The others' mean misses were: HISS 0.36 eV (17%), r²SCAN 0.39 eV (18%). At the Si and Ge of a channel, its barriers counted from H₂ in the gas were on average 0.33 eV too low (21%), and its energies to free an H atom 0.48 eV too high (18%). Some of the measured barriers count from H₂ dissolved in the oxide, which could move that first error by 0.1 eV (6%) either way. Those are all in Si, SiGe, SiC or SiO₂, and no other material's, passivant's or step's energy was checked. r²SCAN's anharmonic X–H stretches were on average 2.6% from 12 measured ones, some of them on free surfaces. That failed our check, as it did no better between like cases than predicting no change. Against 10 measured levels of dangling bonds at Si and SiC under SiO₂, HSE06 was 0.58 eV off on average (28% of the gap). That failed our check, as it did no better between like cases than predicting no change. On Si its +1/0 levels were on average 0.31 eV too low (28%), and its 0/−1 levels 0.13 eV too high (12%). On SiC those of a C adatom over a second-layer C, which may not be the measured centre, were 2.01 eV too high (62%). Against 46 measured levels of main-group defects in bulk crystals, placed in the middle of such stacks' channels, HSE06 gave a value for 43, and was 0.13 eV off on average (7% of the gap). That missed our marks, but beat predicting no change between like cases. Against 24 measured levels of transition metals placed likewise, HSE06 was 0.18 eV off on average (13% of the gap). That passed our check. Against 9 measured levels in insulators, which are less surely assigned, HSE06 gave a value for 7, and was 0.54 eV off on average (8% of the insulator's calculated gap), mostly too low. That missed our marks, but beat predicting no change between like cases. Against 36 measured valence offsets at insulators, HSE06 was 0.73 eV off on average (36% of their size), mostly too low. That missed our marks, but beat predicting no change between like cases. HSE06's isotropic hyperfine couplings were a median of 22% from 9 measured ones. That missed our marks, but beat predicting no change between like cases."}], "members": [{"member": "0%: a vacancy of O, with orthorhombic HfO₂", "note": "In HSE06 these two charges are never the lowest together. In HSE06's charge +4 the passivant has left the vacancy's neighbours, and bonds only to O229 and O135. That charge's energies and levels are those of the open vacancy with the passivant beside it. In HSE06's charge +3 the passivant has left the vacancy's neighbours, and bonds only to O229 and O135. That charge's energies and levels are those of the open vacancy with the passivant beside it. With the passivant: In charge +2 and 0 the atoms ended in different forms in HSE06 and r²SCAN, so part of their difference is one of structure. ", "HSE06": 3.6, "HISS": 4.15, "TASK": 3.14, "r²SCAN": 2.78}, {"member": "50%: a vacancy of O, with orthorhombic Hf₀.₅Zr₀.₅O₂", "note": "In HSE06 these two charges are never the lowest together. In HSE06's charge +4 the passivant has left the vacancy's neighbours, and bonds only to O225 and O135. That charge's energies and levels are those of the open vacancy with the passivant beside it. In HSE06's charge +3 the passivant has left the vacancy's neighbours, and bonds only to O229 and O135. That charge's energies and levels are those of the open vacancy with the passivant beside it. With the passivant: In charge +2 the atoms ended in different forms in HSE06 and r²SCAN, so part of their difference is one of structure.", "HSE06": 3.73, "HISS": 4.31, "TASK": 3.08, "r²SCAN": 2.92}], "agreement": {"margin": 0.05, "HISS against HSE06": {"on_each_member's_sign": {"agree": 2, "disagree": 0}, "on_each_pair's_order": {"agree": 1, "disagree": 0}, "mean_difference": 0.565, "mean_absolute_difference_as_percent_of_the_mean_size": 15.4, "mean_absolute_difference_in_changes_between_members_as_percent_of_their_mean_size": 23.1}, "TASK against HSE06": {"on_each_member's_sign": {"agree": 2, "disagree": 0}, "on_each_pair's_order": {"agree": 0, "disagree": 1}, "mean_difference": -0.555, "mean_absolute_difference_as_percent_of_the_mean_size": 15.1, "mean_absolute_difference_in_changes_between_members_as_percent_of_their_mean_size": 146.2}, "r²SCAN against HSE06": {"on_each_member's_sign": {"agree": 2, "disagree": 0}, "on_each_pair's_order": {"agree": 1, "disagree": 0}, "mean_difference": -0.815, "mean_absolute_difference_as_percent_of_the_mean_size": 22.2, "mean_absolute_difference_in_changes_between_members_as_percent_of_their_mean_size": 7.7}}}, {"quantity": "the level +4/+2 with the passivant, in eV over the valence edge of the material that each member names", "methods_and_checks": [{"for": ["0%: a vacancy of O, with orthorhombic HfO₂"], "about": "Plane-wave PAW DFT, with waves that fade out about a cutoff of 510 eV and end at 561, the one k-point (¼, ¼, ¼) and 0.01 eV of Gaussian smearing. The meta-GGA r²SCAN and the screened hybrid HSE06 each relaxed all the atoms, at a fixed lattice. The learned potential PET-MAD proposed the forms. Each defect is in its lowest held charge, and a group such as OH is whole unless a note says otherwise. A layer's band edges are calculated apart, in the same functional on a k-mesh, and lined up by the potential at its inner atoms. They are the bulk material's, and lack a thin layer's confinement, though a monolayer's are those of the lone sheet. A crystal's have r²SCAN's shift from spin–orbit coupling, which nothing else has, and a glass's lie in the tails of its bands. Against 10 measured activation energies of H₂'s reaction with dangling bonds and of the H's loss, with zero-point terms, HSE06 was 0.35 eV off on average (16% of their size). That missed our marks, but beat predicting no change between like cases. The others' mean misses were: HISS 0.36 eV (17%), r²SCAN 0.39 eV (18%). At the Si and Ge of a channel, its barriers counted from H₂ in the gas were on average 0.33 eV too low (21%), and its energies to free an H atom 0.48 eV too high (18%). Some of the measured barriers count from H₂ dissolved in the oxide, which could move that first error by 0.1 eV (6%) either way. Those are all in Si, SiGe, SiC or SiO₂, and no other material's, passivant's or step's energy was checked. r²SCAN's anharmonic X–H stretches were on average 2.6% from 12 measured ones, some of them on free surfaces. That failed our check, as it did no better between like cases than predicting no change. Against 10 measured levels of dangling bonds at Si and SiC under SiO₂, HSE06 was 0.58 eV off on average (28% of the gap). That failed our check, as it did no better between like cases than predicting no change. On Si its +1/0 levels were on average 0.31 eV too low (28%), and its 0/−1 levels 0.13 eV too high (12%). On SiC those of a C adatom over a second-layer C, which may not be the measured centre, were 2.01 eV too high (62%). Against 46 measured levels of main-group defects in bulk crystals, placed in the middle of such stacks' channels, HSE06 gave a value for 43, and was 0.13 eV off on average (7% of the gap). That missed our marks, but beat predicting no change between like cases. Against 24 measured levels of transition metals placed likewise, HSE06 was 0.18 eV off on average (13% of the gap). That passed our check. Against 9 measured levels in insulators, which are less surely assigned, HSE06 gave a value for 7, and was 0.54 eV off on average (8% of the insulator's calculated gap), mostly too low. That missed our marks, but beat predicting no change between like cases. Against 36 measured valence offsets at insulators, HSE06 was 0.73 eV off on average (36% of their size), mostly too low. That missed our marks, but beat predicting no change between like cases. HSE06's isotropic hyperfine couplings were a median of 22% from 9 measured ones. That missed our marks, but beat predicting no change between like cases. For orthorhombic HfO₂(100) on amorphous SiO₂, the HSE06 barrier for holes from orthorhombic HfO₂ into amorphous SiO₂, as a mean over its interfaces, is 0.52 eV (52%) under the median of 2 laboratories' measurements."}, {"for": ["50%: a vacancy of O, with orthorhombic Hf₀.₅Zr₀.₅O₂"], "about": "Plane-wave PAW DFT, with waves that fade out about a cutoff of 510 eV and end at 561, the one k-point (¼, ¼, ¼) and 0.01 eV of Gaussian smearing. The meta-GGA r²SCAN and the screened hybrid HSE06 each relaxed all the atoms, at a fixed lattice. The learned potential PET-MAD proposed the forms. Each defect is in its lowest held charge, and a group such as OH is whole unless a note says otherwise. A layer's band edges are calculated apart, in the same functional on a k-mesh, and lined up by the potential at its inner atoms. They are the bulk material's, and lack a thin layer's confinement, though a monolayer's are those of the lone sheet. A crystal's have r²SCAN's shift from spin–orbit coupling, which nothing else has, and a glass's lie in the tails of its bands. Against 10 measured activation energies of H₂'s reaction with dangling bonds and of the H's loss, with zero-point terms, HSE06 was 0.35 eV off on average (16% of their size). That missed our marks, but beat predicting no change between like cases. The others' mean misses were: HISS 0.36 eV (17%), r²SCAN 0.39 eV (18%). At the Si and Ge of a channel, its barriers counted from H₂ in the gas were on average 0.33 eV too low (21%), and its energies to free an H atom 0.48 eV too high (18%). Some of the measured barriers count from H₂ dissolved in the oxide, which could move that first error by 0.1 eV (6%) either way. Those are all in Si, SiGe, SiC or SiO₂, and no other material's, passivant's or step's energy was checked. r²SCAN's anharmonic X–H stretches were on average 2.6% from 12 measured ones, some of them on free surfaces. That failed our check, as it did no better between like cases than predicting no change. Against 10 measured levels of dangling bonds at Si and SiC under SiO₂, HSE06 was 0.58 eV off on average (28% of the gap). That failed our check, as it did no better between like cases than predicting no change. On Si its +1/0 levels were on average 0.31 eV too low (28%), and its 0/−1 levels 0.13 eV too high (12%). On SiC those of a C adatom over a second-layer C, which may not be the measured centre, were 2.01 eV too high (62%). Against 46 measured levels of main-group defects in bulk crystals, placed in the middle of such stacks' channels, HSE06 gave a value for 43, and was 0.13 eV off on average (7% of the gap). That missed our marks, but beat predicting no change between like cases. Against 24 measured levels of transition metals placed likewise, HSE06 was 0.18 eV off on average (13% of the gap). That passed our check. Against 9 measured levels in insulators, which are less surely assigned, HSE06 gave a value for 7, and was 0.54 eV off on average (8% of the insulator's calculated gap), mostly too low. That missed our marks, but beat predicting no change between like cases. Against 36 measured valence offsets at insulators, HSE06 was 0.73 eV off on average (36% of their size), mostly too low. That missed our marks, but beat predicting no change between like cases. HSE06's isotropic hyperfine couplings were a median of 22% from 9 measured ones. That missed our marks, but beat predicting no change between like cases."}], "members": [{"member": "0%: a vacancy of O, with orthorhombic HfO₂", "note": "In HSE06's charge +4 the passivant has left the vacancy's neighbours, and bonds only to O229 and O135. That charge's energies and levels are those of the open vacancy with the passivant beside it. In HSE06's charge +3 the passivant has left the vacancy's neighbours, and bonds only to O229 and O135. That charge's energies and levels are those of the open vacancy with the passivant beside it. With the passivant: In charge +2 and 0 the atoms ended in different forms in HSE06 and r²SCAN, so part of their difference is one of structure. ", "HSE06": 2.5, "HISS": 3.07, "TASK": 1.83, "r²SCAN": 1.68}, {"member": "50%: a vacancy of O, with orthorhombic Hf₀.₅Zr₀.₅O₂", "note": "In HSE06's charge +4 the passivant has left the vacancy's neighbours, and bonds only to O225 and O135. That charge's energies and levels are those of the open vacancy with the passivant beside it. In HSE06's charge +3 the passivant has left the vacancy's neighbours, and bonds only to O229 and O135. That charge's energies and levels are those of the open vacancy with the passivant beside it. With the passivant: In charge +2 the atoms ended in different forms in HSE06 and r²SCAN, so part of their difference is one of structure.", "HSE06": 2.65, "HISS": 3.23, "TASK": 1.93, "r²SCAN": 1.85}], "agreement": {"margin": 0.05, "HISS against HSE06": {"on_each_member's_sign": {"agree": 2, "disagree": 0}, "on_each_pair's_order": {"agree": 1, "disagree": 0}, "mean_difference": 0.575, "mean_absolute_difference_as_percent_of_the_mean_size": 22.3, "mean_absolute_difference_in_changes_between_members_as_percent_of_their_mean_size": 6.7}, "TASK against HSE06": {"on_each_member's_sign": {"agree": 2, "disagree": 0}, "on_each_pair's_order": {"agree": 1, "disagree": 0}, "mean_difference": -0.695, "mean_absolute_difference_as_percent_of_the_mean_size": 27.0, "mean_absolute_difference_in_changes_between_members_as_percent_of_their_mean_size": 33.3}, "r²SCAN against HSE06": {"on_each_member's_sign": {"agree": 2, "disagree": 0}, "on_each_pair's_order": {"agree": 1, "disagree": 0}, "mean_difference": -0.81, "mean_absolute_difference_as_percent_of_the_mean_size": 31.5, "mean_absolute_difference_in_changes_between_members_as_percent_of_their_mean_size": 13.3}}}, {"quantity": "the level +3/+2 with the passivant, in eV over the valence edge of the material that each member names", "methods_and_checks": [{"for": ["0%: a vacancy of O, with orthorhombic HfO₂"], "about": "Plane-wave PAW DFT, with waves that fade out about a cutoff of 510 eV and end at 561, the one k-point (¼, ¼, ¼) and 0.01 eV of Gaussian smearing. The meta-GGA r²SCAN and the screened hybrid HSE06 each relaxed all the atoms, at a fixed lattice. The learned potential PET-MAD proposed the forms. Each defect is in its lowest held charge, and a group such as OH is whole unless a note says otherwise. A layer's band edges are calculated apart, in the same functional on a k-mesh, and lined up by the potential at its inner atoms. They are the bulk material's, and lack a thin layer's confinement, though a monolayer's are those of the lone sheet. A crystal's have r²SCAN's shift from spin–orbit coupling, which nothing else has, and a glass's lie in the tails of its bands. Against 10 measured activation energies of H₂'s reaction with dangling bonds and of the H's loss, with zero-point terms, HSE06 was 0.35 eV off on average (16% of their size). That missed our marks, but beat predicting no change between like cases. The others' mean misses were: HISS 0.36 eV (17%), r²SCAN 0.39 eV (18%). At the Si and Ge of a channel, its barriers counted from H₂ in the gas were on average 0.33 eV too low (21%), and its energies to free an H atom 0.48 eV too high (18%). Some of the measured barriers count from H₂ dissolved in the oxide, which could move that first error by 0.1 eV (6%) either way. Those are all in Si, SiGe, SiC or SiO₂, and no other material's, passivant's or step's energy was checked. r²SCAN's anharmonic X–H stretches were on average 2.6% from 12 measured ones, some of them on free surfaces. That failed our check, as it did no better between like cases than predicting no change. Against 10 measured levels of dangling bonds at Si and SiC under SiO₂, HSE06 was 0.58 eV off on average (28% of the gap). That failed our check, as it did no better between like cases than predicting no change. On Si its +1/0 levels were on average 0.31 eV too low (28%), and its 0/−1 levels 0.13 eV too high (12%). On SiC those of a C adatom over a second-layer C, which may not be the measured centre, were 2.01 eV too high (62%). Against 46 measured levels of main-group defects in bulk crystals, placed in the middle of such stacks' channels, HSE06 gave a value for 43, and was 0.13 eV off on average (7% of the gap). That missed our marks, but beat predicting no change between like cases. Against 24 measured levels of transition metals placed likewise, HSE06 was 0.18 eV off on average (13% of the gap). That passed our check. Against 9 measured levels in insulators, which are less surely assigned, HSE06 gave a value for 7, and was 0.54 eV off on average (8% of the insulator's calculated gap), mostly too low. That missed our marks, but beat predicting no change between like cases. Against 36 measured valence offsets at insulators, HSE06 was 0.73 eV off on average (36% of their size), mostly too low. That missed our marks, but beat predicting no change between like cases. HSE06's isotropic hyperfine couplings were a median of 22% from 9 measured ones. That missed our marks, but beat predicting no change between like cases. For orthorhombic HfO₂(100) on amorphous SiO₂, the HSE06 barrier for holes from orthorhombic HfO₂ into amorphous SiO₂, as a mean over its interfaces, is 0.52 eV (52%) under the median of 2 laboratories' measurements."}, {"for": ["50%: a vacancy of O, with orthorhombic Hf₀.₅Zr₀.₅O₂"], "about": "Plane-wave PAW DFT, with waves that fade out about a cutoff of 510 eV and end at 561, the one k-point (¼, ¼, ¼) and 0.01 eV of Gaussian smearing. The meta-GGA r²SCAN and the screened hybrid HSE06 each relaxed all the atoms, at a fixed lattice. The learned potential PET-MAD proposed the forms. Each defect is in its lowest held charge, and a group such as OH is whole unless a note says otherwise. A layer's band edges are calculated apart, in the same functional on a k-mesh, and lined up by the potential at its inner atoms. They are the bulk material's, and lack a thin layer's confinement, though a monolayer's are those of the lone sheet. A crystal's have r²SCAN's shift from spin–orbit coupling, which nothing else has, and a glass's lie in the tails of its bands. Against 10 measured activation energies of H₂'s reaction with dangling bonds and of the H's loss, with zero-point terms, HSE06 was 0.35 eV off on average (16% of their size). That missed our marks, but beat predicting no change between like cases. The others' mean misses were: HISS 0.36 eV (17%), r²SCAN 0.39 eV (18%). At the Si and Ge of a channel, its barriers counted from H₂ in the gas were on average 0.33 eV too low (21%), and its energies to free an H atom 0.48 eV too high (18%). Some of the measured barriers count from H₂ dissolved in the oxide, which could move that first error by 0.1 eV (6%) either way. Those are all in Si, SiGe, SiC or SiO₂, and no other material's, passivant's or step's energy was checked. r²SCAN's anharmonic X–H stretches were on average 2.6% from 12 measured ones, some of them on free surfaces. That failed our check, as it did no better between like cases than predicting no change. Against 10 measured levels of dangling bonds at Si and SiC under SiO₂, HSE06 was 0.58 eV off on average (28% of the gap). That failed our check, as it did no better between like cases than predicting no change. On Si its +1/0 levels were on average 0.31 eV too low (28%), and its 0/−1 levels 0.13 eV too high (12%). On SiC those of a C adatom over a second-layer C, which may not be the measured centre, were 2.01 eV too high (62%). Against 46 measured levels of main-group defects in bulk crystals, placed in the middle of such stacks' channels, HSE06 gave a value for 43, and was 0.13 eV off on average (7% of the gap). That missed our marks, but beat predicting no change between like cases. Against 24 measured levels of transition metals placed likewise, HSE06 was 0.18 eV off on average (13% of the gap). That passed our check. Against 9 measured levels in insulators, which are less surely assigned, HSE06 gave a value for 7, and was 0.54 eV off on average (8% of the insulator's calculated gap), mostly too low. That missed our marks, but beat predicting no change between like cases. Against 36 measured valence offsets at insulators, HSE06 was 0.73 eV off on average (36% of their size), mostly too low. That missed our marks, but beat predicting no change between like cases. HSE06's isotropic hyperfine couplings were a median of 22% from 9 measured ones. That missed our marks, but beat predicting no change between like cases."}], "members": [{"member": "0%: a vacancy of O, with orthorhombic HfO₂", "note": "In HSE06 these two charges are never the lowest together. In HSE06's charge +4 the passivant has left the vacancy's neighbours, and bonds only to O229 and O135. That charge's energies and levels are those of the open vacancy with the passivant beside it. In HSE06's charge +3 the passivant has left the vacancy's neighbours, and bonds only to O229 and O135. That charge's energies and levels are those of the open vacancy with the passivant beside it. With the passivant: In charge +2 and 0 the atoms ended in different forms in HSE06 and r²SCAN, so part of their difference is one of structure. ", "HSE06": 1.4, "HISS": 1.98, "TASK": 0.52, "r²SCAN": 0.58}, {"member": "50%: a vacancy of O, with orthorhombic Hf₀.₅Zr₀.₅O₂", "note": "In HSE06 these two charges are never the lowest together. In HSE06's charge +4 the passivant has left the vacancy's neighbours, and bonds only to O225 and O135. That charge's energies and levels are those of the open vacancy with the passivant beside it. In HSE06's charge +3 the passivant has left the vacancy's neighbours, and bonds only to O229 and O135. That charge's energies and levels are those of the open vacancy with the passivant beside it. With the passivant: In charge +2 the atoms ended in different forms in HSE06 and r²SCAN, so part of their difference is one of structure.", "HSE06": 1.57, "HISS": 2.16, "TASK": 0.78, "r²SCAN": 0.78}], "agreement": {"margin": 0.05, "HISS against HSE06": {"on_each_member's_sign": {"agree": 2, "disagree": 0}, "on_each_pair's_order": {"agree": 1, "disagree": 0}, "mean_difference": 0.585, "mean_absolute_difference_as_percent_of_the_mean_size": 39.4, "mean_absolute_difference_in_changes_between_members_as_percent_of_their_mean_size": 5.9}, "TASK against HSE06": {"on_each_member's_sign": {"agree": 2, "disagree": 0}, "on_each_pair's_order": {"agree": 1, "disagree": 0}, "mean_difference": -0.835, "mean_absolute_difference_as_percent_of_the_mean_size": 56.2, "mean_absolute_difference_in_changes_between_members_as_percent_of_their_mean_size": 52.9}, "r²SCAN against HSE06": {"on_each_member's_sign": {"agree": 2, "disagree": 0}, "on_each_pair's_order": {"agree": 1, "disagree": 0}, "mean_difference": -0.805, "mean_absolute_difference_as_percent_of_the_mean_size": 54.2, "mean_absolute_difference_in_changes_between_members_as_percent_of_their_mean_size": 17.6}}}, {"quantity": "the level +2/+1 with the passivant, in eV over the valence edge of the material that each member names", "methods_and_checks": [{"for": ["0%: a vacancy of O, with orthorhombic HfO₂"], "about": "Plane-wave PAW DFT, with waves that fade out about a cutoff of 510 eV and end at 561, the one k-point (¼, ¼, ¼) and 0.01 eV of Gaussian smearing. The meta-GGA r²SCAN and the screened hybrid HSE06 each relaxed all the atoms, at a fixed lattice. The learned potential PET-MAD proposed the forms. Each defect is in its lowest held charge, and a group such as OH is whole unless a note says otherwise. A layer's band edges are calculated apart, in the same functional on a k-mesh, and lined up by the potential at its inner atoms. They are the bulk material's, and lack a thin layer's confinement, though a monolayer's are those of the lone sheet. A crystal's have r²SCAN's shift from spin–orbit coupling, which nothing else has, and a glass's lie in the tails of its bands. Against 10 measured activation energies of H₂'s reaction with dangling bonds and of the H's loss, with zero-point terms, HSE06 was 0.35 eV off on average (16% of their size). That missed our marks, but beat predicting no change between like cases. The others' mean misses were: HISS 0.36 eV (17%), r²SCAN 0.39 eV (18%). At the Si and Ge of a channel, its barriers counted from H₂ in the gas were on average 0.33 eV too low (21%), and its energies to free an H atom 0.48 eV too high (18%). Some of the measured barriers count from H₂ dissolved in the oxide, which could move that first error by 0.1 eV (6%) either way. Those are all in Si, SiGe, SiC or SiO₂, and no other material's, passivant's or step's energy was checked. r²SCAN's anharmonic X–H stretches were on average 2.6% from 12 measured ones, some of them on free surfaces. That failed our check, as it did no better between like cases than predicting no change. Against 10 measured levels of dangling bonds at Si and SiC under SiO₂, HSE06 was 0.58 eV off on average (28% of the gap). That failed our check, as it did no better between like cases than predicting no change. On Si its +1/0 levels were on average 0.31 eV too low (28%), and its 0/−1 levels 0.13 eV too high (12%). On SiC those of a C adatom over a second-layer C, which may not be the measured centre, were 2.01 eV too high (62%). Against 46 measured levels of main-group defects in bulk crystals, placed in the middle of such stacks' channels, HSE06 gave a value for 43, and was 0.13 eV off on average (7% of the gap). That missed our marks, but beat predicting no change between like cases. Against 24 measured levels of transition metals placed likewise, HSE06 was 0.18 eV off on average (13% of the gap). That passed our check. Against 9 measured levels in insulators, which are less surely assigned, HSE06 gave a value for 7, and was 0.54 eV off on average (8% of the insulator's calculated gap), mostly too low. That missed our marks, but beat predicting no change between like cases. Against 36 measured valence offsets at insulators, HSE06 was 0.73 eV off on average (36% of their size), mostly too low. That missed our marks, but beat predicting no change between like cases. HSE06's isotropic hyperfine couplings were a median of 22% from 9 measured ones. That missed our marks, but beat predicting no change between like cases. For orthorhombic HfO₂(100) on amorphous SiO₂, the HSE06 barrier for holes from orthorhombic HfO₂ into amorphous SiO₂, as a mean over its interfaces, is 0.52 eV (52%) under the median of 2 laboratories' measurements."}, {"for": ["50%: a vacancy of O, with orthorhombic Hf₀.₅Zr₀.₅O₂"], "about": "Plane-wave PAW DFT, with waves that fade out about a cutoff of 510 eV and end at 561, the one k-point (¼, ¼, ¼) and 0.01 eV of Gaussian smearing. The meta-GGA r²SCAN and the screened hybrid HSE06 each relaxed all the atoms, at a fixed lattice. The learned potential PET-MAD proposed the forms. Each defect is in its lowest held charge, and a group such as OH is whole unless a note says otherwise. A layer's band edges are calculated apart, in the same functional on a k-mesh, and lined up by the potential at its inner atoms. They are the bulk material's, and lack a thin layer's confinement, though a monolayer's are those of the lone sheet. A crystal's have r²SCAN's shift from spin–orbit coupling, which nothing else has, and a glass's lie in the tails of its bands. Against 10 measured activation energies of H₂'s reaction with dangling bonds and of the H's loss, with zero-point terms, HSE06 was 0.35 eV off on average (16% of their size). That missed our marks, but beat predicting no change between like cases. The others' mean misses were: HISS 0.36 eV (17%), r²SCAN 0.39 eV (18%). At the Si and Ge of a channel, its barriers counted from H₂ in the gas were on average 0.33 eV too low (21%), and its energies to free an H atom 0.48 eV too high (18%). Some of the measured barriers count from H₂ dissolved in the oxide, which could move that first error by 0.1 eV (6%) either way. Those are all in Si, SiGe, SiC or SiO₂, and no other material's, passivant's or step's energy was checked. r²SCAN's anharmonic X–H stretches were on average 2.6% from 12 measured ones, some of them on free surfaces. That failed our check, as it did no better between like cases than predicting no change. Against 10 measured levels of dangling bonds at Si and SiC under SiO₂, HSE06 was 0.58 eV off on average (28% of the gap). That failed our check, as it did no better between like cases than predicting no change. On Si its +1/0 levels were on average 0.31 eV too low (28%), and its 0/−1 levels 0.13 eV too high (12%). On SiC those of a C adatom over a second-layer C, which may not be the measured centre, were 2.01 eV too high (62%). Against 46 measured levels of main-group defects in bulk crystals, placed in the middle of such stacks' channels, HSE06 gave a value for 43, and was 0.13 eV off on average (7% of the gap). That missed our marks, but beat predicting no change between like cases. Against 24 measured levels of transition metals placed likewise, HSE06 was 0.18 eV off on average (13% of the gap). That passed our check. Against 9 measured levels in insulators, which are less surely assigned, HSE06 gave a value for 7, and was 0.54 eV off on average (8% of the insulator's calculated gap), mostly too low. That missed our marks, but beat predicting no change between like cases. Against 36 measured valence offsets at insulators, HSE06 was 0.73 eV off on average (36% of their size), mostly too low. That missed our marks, but beat predicting no change between like cases. HSE06's isotropic hyperfine couplings were a median of 22% from 9 measured ones. That missed our marks, but beat predicting no change between like cases."}], "members": [{"member": "0%: a vacancy of O, with orthorhombic HfO₂", "note": "In HSE06 these two charges are never the lowest together. In HSE06's charge +4 the passivant has left the vacancy's neighbours, and bonds only to O229 and O135. That charge's energies and levels are those of the open vacancy with the passivant beside it. In HSE06's charge +3 the passivant has left the vacancy's neighbours, and bonds only to O229 and O135. That charge's energies and levels are those of the open vacancy with the passivant beside it. With the passivant: In charge +2 and 0 the atoms ended in different forms in HSE06 and r²SCAN, so part of their difference is one of structure. ", "HSE06": 5.05, "HISS": 5.75, "TASK": 4.47, "r²SCAN": 4.22}, {"member": "50%: a vacancy of O, with orthorhombic Hf₀.₅Zr₀.₅O₂", "note": "In HSE06 these two charges are never the lowest together. In HSE06's charge +4 the passivant has left the vacancy's neighbours, and bonds only to O225 and O135. That charge's energies and levels are those of the open vacancy with the passivant beside it. In HSE06's charge +3 the passivant has left the vacancy's neighbours, and bonds only to O229 and O135. That charge's energies and levels are those of the open vacancy with the passivant beside it. With the passivant: In charge +2 the atoms ended in different forms in HSE06 and r²SCAN, so part of their difference is one of structure.", "HSE06": 5.02, "HISS": 5.59, "TASK": 4.72, "r²SCAN": 4.22}], "agreement": {"margin": 0.05, "HISS against HSE06": {"on_each_member's_sign": {"agree": 2, "disagree": 0}, "on_each_pair's_order": {"agree": 0, "disagree": 0, "too_close_to_tell": 1}, "mean_difference": 0.635, "mean_absolute_difference_as_percent_of_the_mean_size": 12.6, "mean_absolute_difference_in_changes_between_members_as_percent_of_their_mean_size": null}, "TASK against HSE06": {"on_each_member's_sign": {"agree": 2, "disagree": 0}, "on_each_pair's_order": {"agree": 0, "disagree": 0, "too_close_to_tell": 1}, "mean_difference": -0.44, "mean_absolute_difference_as_percent_of_the_mean_size": 8.7, "mean_absolute_difference_in_changes_between_members_as_percent_of_their_mean_size": null}, "r²SCAN against HSE06": {"on_each_member's_sign": {"agree": 2, "disagree": 0}, "on_each_pair's_order": {"agree": 0, "disagree": 0, "too_close_to_tell": 1}, "mean_difference": -0.815, "mean_absolute_difference_as_percent_of_the_mean_size": 16.2, "mean_absolute_difference_in_changes_between_members_as_percent_of_their_mean_size": null}}}, {"quantity": "the level +2/0 with the passivant, in eV over the valence edge of the material that each member names", "methods_and_checks": [{"for": ["0%: a vacancy of O, with orthorhombic HfO₂"], "about": "Plane-wave PAW DFT, with waves that fade out about a cutoff of 510 eV and end at 561, the one k-point (¼, ¼, ¼) and 0.01 eV of Gaussian smearing. The meta-GGA r²SCAN and the screened hybrid HSE06 each relaxed all the atoms, at a fixed lattice. The learned potential PET-MAD proposed the forms. Each defect is in its lowest held charge, and a group such as OH is whole unless a note says otherwise. A layer's band edges are calculated apart, in the same functional on a k-mesh, and lined up by the potential at its inner atoms. They are the bulk material's, and lack a thin layer's confinement, though a monolayer's are those of the lone sheet. A crystal's have r²SCAN's shift from spin–orbit coupling, which nothing else has, and a glass's lie in the tails of its bands. Against 10 measured activation energies of H₂'s reaction with dangling bonds and of the H's loss, with zero-point terms, HSE06 was 0.35 eV off on average (16% of their size). That missed our marks, but beat predicting no change between like cases. The others' mean misses were: HISS 0.36 eV (17%), r²SCAN 0.39 eV (18%). At the Si and Ge of a channel, its barriers counted from H₂ in the gas were on average 0.33 eV too low (21%), and its energies to free an H atom 0.48 eV too high (18%). Some of the measured barriers count from H₂ dissolved in the oxide, which could move that first error by 0.1 eV (6%) either way. Those are all in Si, SiGe, SiC or SiO₂, and no other material's, passivant's or step's energy was checked. r²SCAN's anharmonic X–H stretches were on average 2.6% from 12 measured ones, some of them on free surfaces. That failed our check, as it did no better between like cases than predicting no change. Against 10 measured levels of dangling bonds at Si and SiC under SiO₂, HSE06 was 0.58 eV off on average (28% of the gap). That failed our check, as it did no better between like cases than predicting no change. On Si its +1/0 levels were on average 0.31 eV too low (28%), and its 0/−1 levels 0.13 eV too high (12%). On SiC those of a C adatom over a second-layer C, which may not be the measured centre, were 2.01 eV too high (62%). Against 46 measured levels of main-group defects in bulk crystals, placed in the middle of such stacks' channels, HSE06 gave a value for 43, and was 0.13 eV off on average (7% of the gap). That missed our marks, but beat predicting no change between like cases. Against 24 measured levels of transition metals placed likewise, HSE06 was 0.18 eV off on average (13% of the gap). That passed our check. Against 9 measured levels in insulators, which are less surely assigned, HSE06 gave a value for 7, and was 0.54 eV off on average (8% of the insulator's calculated gap), mostly too low. That missed our marks, but beat predicting no change between like cases. Against 36 measured valence offsets at insulators, HSE06 was 0.73 eV off on average (36% of their size), mostly too low. That missed our marks, but beat predicting no change between like cases. HSE06's isotropic hyperfine couplings were a median of 22% from 9 measured ones. That missed our marks, but beat predicting no change between like cases. For orthorhombic HfO₂(100) on amorphous SiO₂, the HSE06 barrier for holes from orthorhombic HfO₂ into amorphous SiO₂, as a mean over its interfaces, is 0.52 eV (52%) under the median of 2 laboratories' measurements."}, {"for": ["50%: a vacancy of O, with orthorhombic Hf₀.₅Zr₀.₅O₂"], "about": "Plane-wave PAW DFT, with waves that fade out about a cutoff of 510 eV and end at 561, the one k-point (¼, ¼, ¼) and 0.01 eV of Gaussian smearing. The meta-GGA r²SCAN and the screened hybrid HSE06 each relaxed all the atoms, at a fixed lattice. The learned potential PET-MAD proposed the forms. Each defect is in its lowest held charge, and a group such as OH is whole unless a note says otherwise. A layer's band edges are calculated apart, in the same functional on a k-mesh, and lined up by the potential at its inner atoms. They are the bulk material's, and lack a thin layer's confinement, though a monolayer's are those of the lone sheet. A crystal's have r²SCAN's shift from spin–orbit coupling, which nothing else has, and a glass's lie in the tails of its bands. Against 10 measured activation energies of H₂'s reaction with dangling bonds and of the H's loss, with zero-point terms, HSE06 was 0.35 eV off on average (16% of their size). That missed our marks, but beat predicting no change between like cases. The others' mean misses were: HISS 0.36 eV (17%), r²SCAN 0.39 eV (18%). At the Si and Ge of a channel, its barriers counted from H₂ in the gas were on average 0.33 eV too low (21%), and its energies to free an H atom 0.48 eV too high (18%). Some of the measured barriers count from H₂ dissolved in the oxide, which could move that first error by 0.1 eV (6%) either way. Those are all in Si, SiGe, SiC or SiO₂, and no other material's, passivant's or step's energy was checked. r²SCAN's anharmonic X–H stretches were on average 2.6% from 12 measured ones, some of them on free surfaces. That failed our check, as it did no better between like cases than predicting no change. Against 10 measured levels of dangling bonds at Si and SiC under SiO₂, HSE06 was 0.58 eV off on average (28% of the gap). That failed our check, as it did no better between like cases than predicting no change. On Si its +1/0 levels were on average 0.31 eV too low (28%), and its 0/−1 levels 0.13 eV too high (12%). On SiC those of a C adatom over a second-layer C, which may not be the measured centre, were 2.01 eV too high (62%). Against 46 measured levels of main-group defects in bulk crystals, placed in the middle of such stacks' channels, HSE06 gave a value for 43, and was 0.13 eV off on average (7% of the gap). That missed our marks, but beat predicting no change between like cases. Against 24 measured levels of transition metals placed likewise, HSE06 was 0.18 eV off on average (13% of the gap). That passed our check. Against 9 measured levels in insulators, which are less surely assigned, HSE06 gave a value for 7, and was 0.54 eV off on average (8% of the insulator's calculated gap), mostly too low. That missed our marks, but beat predicting no change between like cases. Against 36 measured valence offsets at insulators, HSE06 was 0.73 eV off on average (36% of their size), mostly too low. That missed our marks, but beat predicting no change between like cases. HSE06's isotropic hyperfine couplings were a median of 22% from 9 measured ones. That missed our marks, but beat predicting no change between like cases."}], "members": [{"member": "0%: a vacancy of O, with orthorhombic HfO₂", "note": "In HSE06's charge +4 the passivant has left the vacancy's neighbours, and bonds only to O229 and O135. That charge's energies and levels are those of the open vacancy with the passivant beside it. In HSE06's charge +3 the passivant has left the vacancy's neighbours, and bonds only to O229 and O135. That charge's energies and levels are those of the open vacancy with the passivant beside it. With the passivant: In charge +2 and 0 the atoms ended in different forms in HSE06 and r²SCAN, so part of their difference is one of structure. ", "HSE06": 4.36, "HISS": 5.01, "TASK": 3.91, "r²SCAN": 3.51}, {"member": "50%: a vacancy of O, with orthorhombic Hf₀.₅Zr₀.₅O₂", "note": "In HSE06's charge +4 the passivant has left the vacancy's neighbours, and bonds only to O225 and O135. That charge's energies and levels are those of the open vacancy with the passivant beside it. In HSE06's charge +3 the passivant has left the vacancy's neighbours, and bonds only to O229 and O135. That charge's energies and levels are those of the open vacancy with the passivant beside it. With the passivant: In charge +2 the atoms ended in different forms in HSE06 and r²SCAN, so part of their difference is one of structure.", "HSE06": 4.32, "HISS": 4.98, "TASK": 3.77, "r²SCAN": 3.48}], "agreement": {"margin": 0.05, "HISS against HSE06": {"on_each_member's_sign": {"agree": 2, "disagree": 0}, "on_each_pair's_order": {"agree": 0, "disagree": 0, "too_close_to_tell": 1}, "mean_difference": 0.655, "mean_absolute_difference_as_percent_of_the_mean_size": 15.1, "mean_absolute_difference_in_changes_between_members_as_percent_of_their_mean_size": null}, "TASK against HSE06": {"on_each_member's_sign": {"agree": 2, "disagree": 0}, "on_each_pair's_order": {"agree": 0, "disagree": 0, "too_close_to_tell": 1}, "mean_difference": -0.5, "mean_absolute_difference_as_percent_of_the_mean_size": 11.5, "mean_absolute_difference_in_changes_between_members_as_percent_of_their_mean_size": null}, "r²SCAN against HSE06": {"on_each_member's_sign": {"agree": 2, "disagree": 0}, "on_each_pair's_order": {"agree": 0, "disagree": 0, "too_close_to_tell": 1}, "mean_difference": -0.845, "mean_absolute_difference_as_percent_of_the_mean_size": 19.5, "mean_absolute_difference_in_changes_between_members_as_percent_of_their_mean_size": null}}}, {"quantity": "the level +1/0 with the passivant, in eV over the valence edge of the material that each member names", "methods_and_checks": [{"for": ["0%: a vacancy of O, with orthorhombic HfO₂"], "about": "Plane-wave PAW DFT, with waves that fade out about a cutoff of 510 eV and end at 561, the one k-point (¼, ¼, ¼) and 0.01 eV of Gaussian smearing. The meta-GGA r²SCAN and the screened hybrid HSE06 each relaxed all the atoms, at a fixed lattice. The learned potential PET-MAD proposed the forms. Each defect is in its lowest held charge, and a group such as OH is whole unless a note says otherwise. A layer's band edges are calculated apart, in the same functional on a k-mesh, and lined up by the potential at its inner atoms. They are the bulk material's, and lack a thin layer's confinement, though a monolayer's are those of the lone sheet. A crystal's have r²SCAN's shift from spin–orbit coupling, which nothing else has, and a glass's lie in the tails of its bands. Against 10 measured activation energies of H₂'s reaction with dangling bonds and of the H's loss, with zero-point terms, HSE06 was 0.35 eV off on average (16% of their size). That missed our marks, but beat predicting no change between like cases. The others' mean misses were: HISS 0.36 eV (17%), r²SCAN 0.39 eV (18%). At the Si and Ge of a channel, its barriers counted from H₂ in the gas were on average 0.33 eV too low (21%), and its energies to free an H atom 0.48 eV too high (18%). Some of the measured barriers count from H₂ dissolved in the oxide, which could move that first error by 0.1 eV (6%) either way. Those are all in Si, SiGe, SiC or SiO₂, and no other material's, passivant's or step's energy was checked. r²SCAN's anharmonic X–H stretches were on average 2.6% from 12 measured ones, some of them on free surfaces. That failed our check, as it did no better between like cases than predicting no change. Against 10 measured levels of dangling bonds at Si and SiC under SiO₂, HSE06 was 0.58 eV off on average (28% of the gap). That failed our check, as it did no better between like cases than predicting no change. On Si its +1/0 levels were on average 0.31 eV too low (28%), and its 0/−1 levels 0.13 eV too high (12%). On SiC those of a C adatom over a second-layer C, which may not be the measured centre, were 2.01 eV too high (62%). Against 46 measured levels of main-group defects in bulk crystals, placed in the middle of such stacks' channels, HSE06 gave a value for 43, and was 0.13 eV off on average (7% of the gap). That missed our marks, but beat predicting no change between like cases. Against 24 measured levels of transition metals placed likewise, HSE06 was 0.18 eV off on average (13% of the gap). That passed our check. Against 9 measured levels in insulators, which are less surely assigned, HSE06 gave a value for 7, and was 0.54 eV off on average (8% of the insulator's calculated gap), mostly too low. That missed our marks, but beat predicting no change between like cases. Against 36 measured valence offsets at insulators, HSE06 was 0.73 eV off on average (36% of their size), mostly too low. That missed our marks, but beat predicting no change between like cases. HSE06's isotropic hyperfine couplings were a median of 22% from 9 measured ones. That missed our marks, but beat predicting no change between like cases. For orthorhombic HfO₂(100) on amorphous SiO₂, the HSE06 barrier for holes from orthorhombic HfO₂ into amorphous SiO₂, as a mean over its interfaces, is 0.52 eV (52%) under the median of 2 laboratories' measurements."}, {"for": ["50%: a vacancy of O, with orthorhombic Hf₀.₅Zr₀.₅O₂"], "about": "Plane-wave PAW DFT, with waves that fade out about a cutoff of 510 eV and end at 561, the one k-point (¼, ¼, ¼) and 0.01 eV of Gaussian smearing. The meta-GGA r²SCAN and the screened hybrid HSE06 each relaxed all the atoms, at a fixed lattice. The learned potential PET-MAD proposed the forms. Each defect is in its lowest held charge, and a group such as OH is whole unless a note says otherwise. A layer's band edges are calculated apart, in the same functional on a k-mesh, and lined up by the potential at its inner atoms. They are the bulk material's, and lack a thin layer's confinement, though a monolayer's are those of the lone sheet. A crystal's have r²SCAN's shift from spin–orbit coupling, which nothing else has, and a glass's lie in the tails of its bands. Against 10 measured activation energies of H₂'s reaction with dangling bonds and of the H's loss, with zero-point terms, HSE06 was 0.35 eV off on average (16% of their size). That missed our marks, but beat predicting no change between like cases. The others' mean misses were: HISS 0.36 eV (17%), r²SCAN 0.39 eV (18%). At the Si and Ge of a channel, its barriers counted from H₂ in the gas were on average 0.33 eV too low (21%), and its energies to free an H atom 0.48 eV too high (18%). Some of the measured barriers count from H₂ dissolved in the oxide, which could move that first error by 0.1 eV (6%) either way. Those are all in Si, SiGe, SiC or SiO₂, and no other material's, passivant's or step's energy was checked. r²SCAN's anharmonic X–H stretches were on average 2.6% from 12 measured ones, some of them on free surfaces. That failed our check, as it did no better between like cases than predicting no change. Against 10 measured levels of dangling bonds at Si and SiC under SiO₂, HSE06 was 0.58 eV off on average (28% of the gap). That failed our check, as it did no better between like cases than predicting no change. On Si its +1/0 levels were on average 0.31 eV too low (28%), and its 0/−1 levels 0.13 eV too high (12%). On SiC those of a C adatom over a second-layer C, which may not be the measured centre, were 2.01 eV too high (62%). Against 46 measured levels of main-group defects in bulk crystals, placed in the middle of such stacks' channels, HSE06 gave a value for 43, and was 0.13 eV off on average (7% of the gap). That missed our marks, but beat predicting no change between like cases. Against 24 measured levels of transition metals placed likewise, HSE06 was 0.18 eV off on average (13% of the gap). That passed our check. Against 9 measured levels in insulators, which are less surely assigned, HSE06 gave a value for 7, and was 0.54 eV off on average (8% of the insulator's calculated gap), mostly too low. That missed our marks, but beat predicting no change between like cases. Against 36 measured valence offsets at insulators, HSE06 was 0.73 eV off on average (36% of their size), mostly too low. That missed our marks, but beat predicting no change between like cases. HSE06's isotropic hyperfine couplings were a median of 22% from 9 measured ones. That missed our marks, but beat predicting no change between like cases."}], "members": [{"member": "0%: a vacancy of O, with orthorhombic HfO₂", "note": "In HSE06 these two charges are never the lowest together. In HSE06's charge +4 the passivant has left the vacancy's neighbours, and bonds only to O229 and O135. That charge's energies and levels are those of the open vacancy with the passivant beside it. In HSE06's charge +3 the passivant has left the vacancy's neighbours, and bonds only to O229 and O135. That charge's energies and levels are those of the open vacancy with the passivant beside it. With the passivant: In charge +2 and 0 the atoms ended in different forms in HSE06 and r²SCAN, so part of their difference is one of structure. ", "HSE06": 3.67, "HISS": 4.27, "TASK": 3.34, "r²SCAN": 2.8}, {"member": "50%: a vacancy of O, with orthorhombic Hf₀.₅Zr₀.₅O₂", "note": "In HSE06 these two charges are never the lowest together. In HSE06's charge +4 the passivant has left the vacancy's neighbours, and bonds only to O225 and O135. That charge's energies and levels are those of the open vacancy with the passivant beside it. In HSE06's charge +3 the passivant has left the vacancy's neighbours, and bonds only to O229 and O135. That charge's energies and levels are those of the open vacancy with the passivant beside it. With the passivant: In charge +2 the atoms ended in different forms in HSE06 and r²SCAN, so part of their difference is one of structure.", "HSE06": 3.62, "HISS": 4.37, "TASK": 2.82, "r²SCAN": 2.75}], "agreement": {"margin": 0.05, "HISS against HSE06": {"on_each_member's_sign": {"agree": 2, "disagree": 0}, "on_each_pair's_order": {"agree": 0, "disagree": 0, "too_close_to_tell": 1}, "mean_difference": 0.675, "mean_absolute_difference_as_percent_of_the_mean_size": 18.5, "mean_absolute_difference_in_changes_between_members_as_percent_of_their_mean_size": null}, "TASK against HSE06": {"on_each_member's_sign": {"agree": 2, "disagree": 0}, "on_each_pair's_order": {"agree": 0, "disagree": 0, "too_close_to_tell": 1}, "mean_difference": -0.565, "mean_absolute_difference_as_percent_of_the_mean_size": 15.5, "mean_absolute_difference_in_changes_between_members_as_percent_of_their_mean_size": null}, "r²SCAN against HSE06": {"on_each_member's_sign": {"agree": 2, "disagree": 0}, "on_each_pair's_order": {"agree": 0, "disagree": 0, "too_close_to_tell": 1}, "mean_difference": -0.87, "mean_absolute_difference_as_percent_of_the_mean_size": 23.9, "mean_absolute_difference_in_changes_between_members_as_percent_of_their_mean_size": null}}}]}